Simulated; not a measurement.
{"formula": "Sr3La2Ge4", "space_group": "P2_1/c", "property": "electric field gradients and quadrupole couplings", "method": {"name": "r²SCAN", "program": "dft", "known_error": "In our tests on 74 crystals, 83 quadrupole couplings of various elements lay typically 10% from the measured ones, and within 25% four times in five, though small ones can be far off."}, "notes": ["The gradients are for atoms at rest. Vzz is the tensor's principal value of largest size. A coupling is the size of eQVzz/h, for the isotope's tabulated quadrupole moment Q (Stone, IAEA, INDC(NDS)-0833, 2021). A site's number counts its element's sites in the structure's order."], "caution": "The crystal's structure or ground state is in some doubt; see the notes after the results.", "values": {"sites": {"Sr1": {"Vzz_1e21_V_per_m2": -2.54, "asymmetry": 0.35, "isotope": "87Sr", "quadrupole_coupling_size_MHz": 18.7, "highest_NQR_line_MHz": 3.09}, "Sr2": {"Vzz_1e21_V_per_m2": 5.84, "asymmetry": 0.53, "isotope": "87Sr", "quadrupole_coupling_size_MHz": 43.1, "highest_NQR_line_MHz": 7.01}, "La": {"Vzz_1e21_V_per_m2": -7.41, "asymmetry": 0.25, "Vzz_axis": "towards a neighbouring Ge", "isotope": "139La", "quadrupole_coupling_size_MHz": 36.9, "highest_NQR_line_MHz": 7.86}, "Ge1": {"Vzz_1e21_V_per_m2": 10.6, "asymmetry": 0.63, "isotope": "73Ge", "quadrupole_coupling_size_MHz": 50.4, "highest_NQR_line_MHz": 8.12}, "Ge2": {"Vzz_1e21_V_per_m2": 12.0, "asymmetry": 0.51, "isotope": "73Ge", "quadrupole_coupling_size_MHz": 56.7, "highest_NQR_line_MHz": 9.24}}}, "structure": {"cell": {"a": 8.303, "b": 8.332, "c": 8.096, "beta": 105.38}, "sites": [["Sr", "2a", 0, 0, 0], ["Sr", "4e", 0.3004, 0.1847, 0.4138], ["La", "4e", 0.2607, 0.6794, 0.2483], ["Ge", "4e", 0.0103, 0.6065, 0.8883], ["Ge", "4e", 0.4228, 0.5355, 0.6175]], "relaxed_in": "r²SCAN", "starting_structure": "a guess, made by putting other elements into another crystal's structure, and relaxing or resizing it with learned potentials"}, "ground_state": {"method": "r²SCAN", "program": "dft", "energy_above_hull_meV_per_atom": 0, "magnetic_order": "none"}, "notes_on_the_results": {"notes": ["The remaining notes are on the crystal's structure and ground state.", "In r²SCAN, a gap as narrow as this crystal's is often half the real one, or less."]}, "run_times": {"this_property": ["r²SCAN single point with electric field gradients (18 atoms, 72 k-points): 14 s on 16 vCPUs (AMD EPYC)."]}}